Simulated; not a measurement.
{"reaction": "AlMe2(SiH3) → AlMe2 + SiH3", "what": "Loss of SiH3 from dimethyl(silyl)aluminium as a radical, in the gas", "ligands": {"Me": "methyl", "SiH3": "silyl"}, "about": "Each species is calculated as one uncharged molecule in vacuum, in its lowest form found, whatever its form in a real solid, liquid or vapour. Molecules are chosen to fill series, and some have never been made.", "series": ["Loss of SiH3 from MMe2(SiH3) as a radical, in the gas", "Loss of X from AlMe2X as a radical, in the gas", "Loss of SiH3 from Al(SiH3)Z2 as a radical, in the gas"], "method": {"program": "The DFT code, in Gaussian basis sets, with all electrons and scalar relativity (X2C).", "structures": "Shapes, conformers and spins were searched with the learned potential OrbMol-v2. The lowest few of each spin were then relaxed in PBE0-D3(BJ), which also gave the harmonic vibrations. That used x2c-TZVPPall on C and H, and the energies' basis on other atoms.", "energies": "Single points on those structures, each with a search for lower electronic states, in x2c-TZVPPall (quadruple zeta from K on) with added diffuse functions, and with no counterpoise correction. Open shells are unrestricted, and so is a singlet where that lowers it. Each species has the spin that is lowest in ωB97M-V, which is the main method. ωB97M(2) is a double hybrid.", "CCSD(T)": "On restricted Hartree–Fock orbitals, in x2c-TZVPPall, plus MP2's change on going to x2c-QZVPPall with added diffuse functions. Hf to Hg instead have cc-pwCVTZ-PP and cc-pwCVQZ-PP, with core potentials. The valence is correlated, with any shells just under it, and the rest is frozen. It isn't extrapolated to a complete basis.", "thermal_terms": "An ideal gas at 1 bar, of rigid rotors with PBE0-D3(BJ)'s unscaled harmonic vibrations. The entropy of modes under about 100 cm⁻¹ is damped by Grimme's formula. Only one conformer counts, so entropies and free energies of floppy molecules are rough. All the methods share these terms, and the spin–orbit shift.", "charges_and_bond_orders": "Intrinsic charges and spin populations come from the DFT code's own form of intrinsic atomic orbitals, and bond orders are Wiberg–Mayer indices in similar orbitals.", "spin_orbit_coupling": "Only degenerate radicals' first-order lowering is counted, from their PBE0 orbitals, or for a free atom from the DFT code's built-in PBE atom."}, "check_against_measurements": "This reaction counts as unchecked, as the check had too few cases like it. On 36 measured main-group bond enthalpies (nearly all to H, halogens or alkyls, and none of them to Ga or In), ωB97M-V is off by a mean of 10 kJ/mol (3.1%), and passes the marks that were set beforehand.", "check_of_the_search": "Of 139 random reactions that were searched again, with 2.5 times the effort and other random starts, 0 of 263 species and 2 of 32 saddles came out over 4 kJ/mol lower. The largest fall in a barrier was 41 kJ/mol (13%). The reaction enthalpies moved by a mean of 0.1 kJ/mol (0.04%). That leaves out 1 whose repeat hadn't ended.", "products_less_reactants": {"enthalpy_at_298_K_kJ_per_mol": {"ωB97M-V": 300.8, "PBE0-D3(BJ)": 284.2, "r²SCAN-D4": 273.0, "ωB97M(2)": 295.3, "CCSD(T)": 294.6}, "agreement": "The 5 values agree on its sign. They span 28 kJ/mol, or 9% of ωB97M-V's.", "its_parts_kJ_per_mol": {"ωB97M-V electronic energy": 309.5, "spin–orbit shift": 0.0, "PBE0-D3(BJ) zero-point energy": -10.4, "heating to 298 K": 1.6}, "PBE0-D3(BJ)_entropy_at_298_K_J_per_mol_K": 142, "ωB97M-V_Gibbs_energy_at_1_bar_kJ_per_mol": {"298 K": 258, "500 K": 228, "700 K": 199}, "D3(BJ)_dispersion's_part_of_PBE0's_value_kJ_per_mol": 5.4}, "the_broken_bond_in_PBE0-D3(BJ)": {"ligand": "SiH3", "distances_Å": {"Al–Si": 2.464}, "bond_order": 0.93, "relaxed_force_constant_N_per_m": 127, "ligand's_intrinsic_charge_e": -0.18, "ligand's_Bader_charge_e": -0.68, "electronic_energy_to_part_the_unrelaxed_fragments_kJ_per_mol": 297, "their_relaxation_afterwards_kJ_per_mol": {"the rest": 0, "the ligand": -4}}, "ceilings_on_the_rate": {"method": "A rough ceiling, as no path was searched: the equilibrium constant, times the rate at which the two products would rejoin if every collision of hard spheres 5 Å across did so, and at most kT/h. A barrier to rejoining, a change of spin or the need to line up makes the real rate lower, perhaps by powers of ten. It's the forward rate alone, in the high-pressure limit, so a small molecule at a reactor's pressure can be far slower, and a surface far faster. The rates aren't checked against measurements, and an error of 10 kJ/mol changes one 8-fold at 300 °C. The methods share their entropies, whose error can be tenfold too, and isn't in the spread.", "200 °C": {"log10_of_the_rate_per_s": {"ωB97M-V": -15.7, "PBE0-D3(BJ)": -13.9, "r²SCAN-D4": -12.7, "ωB97M(2)": -15.1, "CCSD(T)": -15.0}, "spread_across_methods_in_powers_of_ten": 3.1, "in_ωB97M-V": {"set_by": "the products' parting", "ΔH_kJ_per_mol": 299, "log10_of_the_prefactor_of_exp(−ΔH/RT)_per_s": 17.3}}, "300 °C": {"log10_of_the_rate_per_s": {"ωB97M-V": -9.9, "PBE0-D3(BJ)": -8.4, "r²SCAN-D4": -7.4, "ωB97M(2)": -9.4, "CCSD(T)": -9.4}, "spread_across_methods_in_powers_of_ten": 2.5, "in_ωB97M-V": {"set_by": "the products' parting", "ΔH_kJ_per_mol": 298, "log10_of_the_prefactor_of_exp(−ΔH/RT)_per_s": 17.2}}, "400 °C": {"log10_of_the_rate_per_s": {"ωB97M-V": -5.9, "PBE0-D3(BJ)": -4.6, "r²SCAN-D4": -3.7, "ωB97M(2)": -5.5, "CCSD(T)": -5.4}, "spread_across_methods_in_powers_of_ten": 2.2, "in_ωB97M-V": {"set_by": "the products' parting", "ΔH_kJ_per_mol": 297, "log10_of_the_prefactor_of_exp(−ΔH/RT)_per_s": 17.1}}}, "species": [{"species": "AlMe2(SiH3)", "name": "dimethyl(silyl)aluminium", "formula": "C2H9AlSi", "spin": "singlet", "starts_relaxed": {"by the learned potential": 16, "by DFT, until clearly higher": 1}, "in_PBE0-D3(BJ)": {"bonds_to_the_centre": [{"ligand": "Me", "count": 2, "distances_Å": {"Al–C": 1.956}, "bond_order": 0.85, "relaxed_force_constant_N_per_m": 225, "ligand's_intrinsic_charge_e": -0.37}, {"ligand": "SiH3", "count": 1, "distances_Å": {"Al–Si": 2.464}, "bond_order": 0.93, "relaxed_force_constant_N_per_m": 127, "ligand's_intrinsic_charge_e": -0.18}], "angles_degrees": {"C–Al–C": [119], "C–Al–Si": [120, 121]}, "centre's_charge_e": {"intrinsic": 0.93, "Bader": 2.19}, "dipole_moment_D": 1.33, "highest_filled_level_eV": -7.12, "orbital_gap_eV": 5.72, "zero_point_energy_kJ_per_mol": 248.3, "entropy_at_298_K_J_per_mol_K": 387, "strongest_harmonic_infrared_bands_[cm⁻¹,km/mol]": [[740, 205], [862, 146], [938, 81], [2180, 94], [2188, 109]], "atoms_Å": "Al 0.000 0.000 0.000; C 1.196 0.590 -1.431; H 0.901 0.242 -2.422; H 2.223 0.256 -1.248; H 1.230 1.684 -1.460; C 0.444 0.426 1.857; H 0.525 1.509 1.995; H -0.285 0.051 2.576; H 1.422 0.011 2.122; Si -2.030 -1.277 -0.561; H -3.015 -1.371 0.554; H -1.679 -2.681 -0.936; H -2.753 -0.706 -1.735"}}, {"species": "AlMe2", "name": "dimethylaluminium", "formula": "C2H6Al", "spin": "doublet", "⟨S²⟩_in_ωB97M-V": 0.751, "starts_relaxed": {"by the learned potential": 16, "by DFT, until clearly higher": 1}, "in_PBE0-D3(BJ)": {"bonds_to_the_centre": [{"ligand": "Me", "count": 2, "distances_Å": {"Al–C": 1.969}, "bond_order": 0.87, "relaxed_force_constant_N_per_m": 207, "ligand's_intrinsic_charge_e": -0.38}], "angles_degrees": {"C–Al–C": [118]}, "centre's_charge_e": {"intrinsic": 0.76, "Bader": 1.49}, "centre's_intrinsic_spin_population": 0.82, "dipole_moment_D": 0.43, "highest_filled_level_eV": -4.98, "orbital_gap_eV": 3.22, "zero_point_energy_kJ_per_mol": 182.5, "entropy_at_298_K_J_per_mol_K": 312, "strongest_harmonic_infrared_bands_[cm⁻¹,km/mol]": [[672, 60], [738, 74], [1185, 15], [3021, 20], [3096, 20]], "atoms_Å": "Al 0.000 0.000 0.000; C 1.318 0.238 1.444; H 0.907 0.658 2.362; H 1.767 -0.732 1.685; H 2.128 0.891 1.100; C 0.656 -0.666 -1.733; H 1.182 -1.616 -1.586; H -0.125 -0.820 -2.479; H 1.383 0.043 -2.143"}}, {"species": "SiH3", "name": "silyl radical", "formula": "H3Si", "smiles": "[SiH3]", "spin": "doublet", "⟨S²⟩_in_ωB97M-V": 0.751}], "run_times": ["search over shapes, conformers and spins, with the learned potential OrbMol-v2, 3 runs (4 to 13 atoms): 11 to 30 s each on 4 vCPUs (AMD EPYC).", "PBE0-D3(BJ) relaxations and vibrations, in the DFT code, 3 runs (4 to 13 atoms): 9 to 98 s each on 4 vCPUs (AMD EPYC).", "single points in four functionals, with PBE0's charges and bond orders, in the DFT code, 3 runs (4 to 13 atoms): 11 to 74 s each on 4 vCPUs (AMD EPYC).", "CCSD(T) in a triple-zeta basis, and MP2 in a quadruple-zeta one, in the DFT code (13 atoms): 34 s on 16 vCPUs (AMD EPYC).", "CCSD(T) in a triple-zeta basis, and MP2 in a quadruple-zeta one, in the DFT code (9 atoms): 18 s on 8 vCPUs (AMD EPYC).", "CCSD(T) in a triple-zeta basis, and MP2 in a quadruple-zeta one, in the DFT code (4 atoms): 4 s on 4 vCPUs (AMD EPYC).", "PBE0-D3(BJ) single points of the two unrelaxed fragments, in the DFT code (9 atoms): 9 s on 4 vCPUs (AMD EPYC)."]}